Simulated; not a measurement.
{"formula": "Cr2Se3S", "space_group": "P3m1", "property": "dielectric response", "method": {"name": "PBEsol+U (U = 2.8 eV on Cr) perturbation theory, at 0 K", "program": "dft", "known_error": "In our tests of PBEsol on magnetic insulators, nearly all with a U, the electronic permittivity was typically 17% above the measured one (17 crystals, whose mean errors ran from 5 to 40%), and the static one typically 15% off, mostly too high, and at worst by about 43% (19, many measured at room temperature), but no tested crystal was made of layers or chains."}, "notes": ["The remaining notes are on the crystal's structure and ground state.", "r²SCAN+rVV10 can choose the wrong magnetic order, or give one to a crystal that really has none."], "caution": "The crystal's structure or ground state is in some doubt; see the notes after the results.", "structure": {"cell": {"a": 3.259, "c": 12.705}, "sites": [["Cr", "1a", 0, 0, 0], ["Cr", "1a", 0, 0, 0.4841], ["Se", "1b", "1/3", "2/3", 0.1244], ["Se", "1b", "1/3", "2/3", 0.8756], ["Se", "1c", "2/3", "1/3", 0.6109], ["S", "1c", "2/3", "1/3", 0.3748]], "relaxed_in": "r²SCAN+rVV10", "starting_structure": "a calculated one from the Open Quantum Materials Database"}, "values": {"static_permittivity": null, "electronic_permittivity": null, "ionic_permittivity": null, "refractive_index": null, "principal_refractive_indices": null, "birefringence": null, "reflectance_below_the_gap": null, "electronic_polarisability_Å3_per_formula_unit": null, "static_permittivity_tensor": null, "electronic_permittivity_tensor": null, "born_charges_e": null, "infrared_active_frequencies_cm-1": null, "permittivity_that_each_adds": null, "other_optical_frequencies_cm-1": null, "highest_polar_longitudinal_frequency_cm-1": null}, "ground_state": {"method": "r²SCAN+rVV10", "program": "dft", "energy_above_hull_meV_per_atom": 182, "magnetic_order": "antiferromagnetic"}, "notes_on_the_results": {"notes": ["No permittivity is given. In r²SCAN+rVV10 the gap is under 0.3 eV, so the crystal was relaxed again in PBEsol+U, with a U of 2.8 eV on Cr. These results are for that crystal, and the structure that is given is the one from which it began. The new cell is 1.6% larger, with the space group Pc, and its gap on the k-mesh is 0.06 eV. Any axes, sites and symmetries in these results are that group's. In PBEsol+U the crystal has no gap, so it screens a steady field completely.", "The remaining notes are on the crystal's structure and ground state.", "A non-collinear magnetic order, of which none was calculated, is likely to be lower.", "In its magnetic order, a distortion strains the crystal by up to 0.8% and shifts atoms by up to 0.02 Å, which is averaged out in the structure that is given.", "Calculated moments can open a gap as narrow as this crystal's in one that is really a metal, as r²SCAN's do in TaSe₂, though a real gap may also be wider."]}, "run_times": {"this_property": ["r²SCAN+U+rVV10 single point, 9 runs (24 atoms, spin-polarised): from 11 s to 39 s (both of those: 25 k-points) on 16 vCPUs, summing to 3.3 min.", "r²SCAN+U+rVV10 single point, 8 runs (24 atoms, 12 k-points, spin-polarised, light settings): 26 to 46 s each on 4 vCPUs (Intel Xeon), summing to 5.0 min.", "r²SCAN+U+rVV10 search for the lowest filling of the orbitals, 2 runs (24 atoms, 9 k-points, spin-polarised, light settings): 53 to 57 s each on 4 vCPUs (Intel Xeon).", "r²SCAN+U+rVV10 relaxation, 2 runs (24 atoms, spin-polarised): 40 s (80 k-points, 2 steps) and 67 s (48 k-points, 8 steps) on 16 vCPUs (AMD EPYC).", "PBEsol+U single point, 11 runs (24 atoms, spin-polarised): from 14 s (12 k-points, light settings) to 1.9 min (25 k-points) on 4 vCPUs, summing to 7.0 min.", "PBEsol+U search for the lowest filling of the orbitals, 2 runs (24 atoms, 9 k-points, spin-polarised, light settings): 39 to 44 s each on 4 vCPUs (Intel Xeon).", "PBEsol+U relaxation, 3 runs (24 atoms, spin-polarised): from 27 s (80 k-points, 2 steps) to 3.1 min (80 k-points, 11 steps) on 16 vCPUs (AMD EPYC), summing to 4.3 min.", "PBEsol+U single point with band energies, 3 runs (24 atoms, 192 k-points, spin-polarised): from 64 s (bands at 15 k-points) to 4.6 min (bands at 158 k-points) on 16 vCPUs, summing to 7.0 min.", "Together these used 5.4 vCPU-hours."]}}